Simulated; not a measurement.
{"formula": "AgBi2PuO8", "space_group": "C2/m", "property": "relaxed structure and formation energy", "method": {"name": "r²SCAN", "program": "dft", "known_error": "On compounds of Pa to Cm in our tests, with or without rVV10, it missed over 50 measured formation enthalpies by 0.07 to 0.08 eV per atom and 147 volumes by 2.2% on average."}, "notes": ["A learned potential took the relaxation's first steps, and DFT finished it. No distortion of lower symmetry was looked for, except any that an order of spins or orbitals brings, so the crystal may be unstable against one.", "The values with spin–orbit coupling rest on a further run, with no atom moved and the spins started along c. All the others leave it out. With Pa to Cm we haven't tested the coupling's effect on the formation energy against measurement, and it can differ much between functionals and between programs.", "The hull is built from a list of measured and predicted phases of these elements, in the same method. Most of those were relaxed by a learned potential and then loosely by DFT, which in a few left the potential's cell as it was.", "In our tests the cohesive energies of 22 transition metals missed by 0.4 eV per atom on average, and a compound carries its elements' errors in proportion.", "In our tests the cohesive energies of Th to Cm missed by up to 1 eV per atom.", "Without spin–orbit coupling, which lowers free atoms of Tl, Pb, Bi and Po, the cohesive energy is too high.", "The density takes Pu's mass number as 244.", "A label such as O1 counts that element's sites, in the structure's order.", "Our list of phases has no other structure of this formula, so none was compared.", "A partly filled 5f shell has several states in r²SCAN, and a calculation can end in one that is up to 0.1 eV per atom above the lowest, with another gap and another ranking of the magnetic orders.", "The moments on plutonium are the spins alone, without the orbital moment, which opposes the spin and is usually as large or larger. The real moments on plutonium, and their order, may be quite different, or they may vanish.", "Plutonium has no stable isotope, so this crystal is radioactive.", "Without a U, r²SCAN can turn an insulating oxide or halide with moments into a metal.", "r²SCAN can give a metal moments that are too large, or that the real one lacks, and can choose the wrong order."], "caution": "Some of these results are doubtful; see the notes after them.", "values": {"formation_energy_eV_per_atom": -1.407, "energy_above_hull_meV_per_atom": 74, "cohesive_energy_eV_per_atom": 4.19, "band_gap_eV": 0.0, "states_at_fermi_level_per_eV_per_atom": 0.07, "unenhanced_sommerfeld_coefficient_mJ_per_K2_per_mol_of_atoms": 0.16, "density_g_per_cm3": 8.09, "volume_Å3_per_atom": 15.36, "magnetic_order": "antiferromagnetic", "kind_of_order_is_decided_in_this_method": false, "net_moment_μB_per_formula_unit": 0.0, "formation_energy_with_spin_orbit_eV_per_atom": -1.37, "band_gap_with_spin_orbit_eV": 0.0, "states_at_fermi_level_with_spin_orbit_per_eV_per_atom": 0.08, "dimensions_of_bonding": 3, "is_polar": false, "nearest_neighbours_Å": {"Pu–O": 1.83, "Ag–O": 2.03, "Bi–O": 2.18}, "neighbours": {"Ag": "6 O (2 at 2.03, 2 at 2.04 and 2 at 2.92 Å) [AgO₄ square]", "Bi": "6 O at 2.18 to 2.62 Å [BiO₆ octahedron, uneven bonds, angles 73 to 102°]", "Pu": "6 O (2 at 1.83, 2 at 1.96 and 2 at 2.31 Å) [PuO₆ octahedron, uneven bonds, angles 85 to 95°]", "O1": "1 Ag at 2.04 Å and 2 Bi at 2.25 Å", "O2": "1 Pu at 1.96 Å and 2 Bi at 2.43 Å", "O3": "1 Ag at 2.03 Å, 1 Bi at 2.18 Å and 1 Pu at 2.31 Å", "O4": "1 Pu at 1.83 Å, 1 Bi at 2.62 Å and 1 Ag at 2.92 Å"}, "shortest_distances_of_other_pairs_Å": {"Bi–Bi": 3.48, "Ag–Pu": 3.6, "Ag–Bi": 3.68, "Bi–Pu": 3.95}, "lowest_mixture_of_other_formulas": [{"formula": "Bi2PuO6", "space_group": "Pca2_1", "share_of_atoms": 0.75, "formation_energy_eV_per_atom": -1.937, "structure_is_by_analogy": true}, {"formula": "AgO", "space_group": "P2_1/c", "share_of_atoms": 0.167, "formation_energy_eV_per_atom": -0.156, "structure_is_from": "the Materials Project"}, {"formula": "O2", "space_group": "C2/m", "share_of_atoms": 0.083, "formation_energy_eV_per_atom": -0.028, "structure_is_from": "the Materials Project"}], "energy_above_that_mixture_meV_per_atom": 74}, "structure": {"cell": {"a": 7.432, "b": 6.912, "c": 7.195, "beta": 94.03}, "sites": [["Ag", "2a", 0, 0, 0], ["Bi", "4i", 0.4556, 0, 0.2343], ["Pu", "2c", 0, 0, 0.5], ["O", "4g", 0, 0.2948, 0], ["O", "4h", 0, 0.284, 0.5], ["O", "4i", 0.1626, 0, 0.2384], ["O", "4i", 0.1987, 0, 0.6642]], "relaxed_in": "r²SCAN", "before_relaxation": {"source": "a calculated one from the Alexandria database", "space_group": "C2/m", "cell": {"a": 7.488, "b": 7.034, "c": 7.2, "beta": 94.62}, "sites": [["Ag", "2a", 0, 0, 0], ["Bi", "4i", 0.4605, 0, 0.2378], ["Pu", "2c", 0, 0, 0.5], ["O", "4g", 0, 0.2965, 0], ["O", "4h", 0, 0.2861, 0.5], ["O", "4i", 0.1615, 0, 0.2479], ["O", "4i", 0.2039, 0, 0.6676]]}}, "notes_on_the_results": {"notes": ["The states at the Fermi level are averaged over about 0.1 eV. Its bands overlap so little that this average may be what gives it most of them, so they and the Sommerfeld coefficient are only rough.", "Through its 6 O, Ag shares edges with 2 Pu, and corners with 8 Bi. Through its 6 O, Bi shares edges with 2 Bi, and corners with 4 Ag and 4 Pu. Through its 6 O, Pu shares edges with 2 Ag, and corners with 8 Bi.", "The formation energy is relative to fcc Ag, rhombohedral Bi, distorted δ-Pu (not its usual form, antiferromagnetic in r²SCAN, unlike the real metal) and O₂ molecules.", "The magnetic order is undecided, since the lowest states are too close to rank with confidence.", "It has no gap, as the valence and conduction bands overlap, by at least 0.12 eV. r²SCAN puts the filled 5f levels of plutonium too high and the empty ones too low, which can close a gap.", "With spin–orbit coupling it has no gap, as the valence and conduction bands overlap by at least 0.16 eV. Without it there is none, as they overlap by at least 0.12 eV. The two overlaps come from different k-points, so a change in them needn't all be the coupling's."]}, "run_times": {"relaxation_and_ground_state": ["The learned potential PET-OMat, first guess at the structure, which DFT may not use (12 atoms): 14 s on 4 vCPUs (AMD EPYC).", "r²SCAN single point, 6 runs (12 atoms): from 19 s (100 k-points, light settings) to 83 s (128 k-points, spin-polarised, light settings) on 4 vCPUs (Intel Xeon), summing to 5.7 min.", "r²SCAN single point, 14 runs (spin-polarised): from 16 s (24 atoms, 48 k-points, light settings) to 4.2 min (24 atoms, 256 k-points) on 16 vCPUs (Intel Xeon), summing to 15 min.", "r²SCAN relaxation (12 atoms, 216 k-points, spin-polarised, 9 steps): 2.8 min on 16 vCPUs (Intel Xeon).", "r²SCAN single point with band energies, 3 runs (24 atoms, 256 k-points, spin-polarised): from 3.6 min (bands at 15 k-points) to 9.9 min (bands at 346 k-points) on 16 vCPUs, summing to 19 min.", "r²SCAN single point with density of states (24 atoms, 64 k-points, 512-point k-mesh for the density of states, spin-polarised): 3.4 min on 16 vCPUs (Intel Xeon).", "r²SCAN+SOC single point with density of states (24 atoms, 64 k-points, 512-point k-mesh for the density of states): 27 min on 16 vCPUs (Intel Xeon).", "r²SCAN+SOC single point with band energies (24 atoms, 64 k-points, bands at 14 k-points): 7.6 min on 16 vCPUs (Intel Xeon).", "Together these used 20 vCPU-hours."]}}